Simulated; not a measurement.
{"material": "amorphous SiO₂/largely crystalline HfO₂ with an oxide layer of 75% Tb and 25% Ca", "family": "dipole layers between amorphous silica and largely crystalline hafnia", "design": {"dopant": "Tb", "codopant": "Ca", "share": 25}, "added_cations_1e14_per_cm2": {"Ca": 1.81, "Tb": 5.44}, "method": "Learned potentials made this structure. NEP89 quenched the two films, and PET-MAD relaxed them, and then, with every mass set to 25 u, melted the middle of the stack at 5000 K, held it at 3200 K for 4.5 ps, cooled it to 1400 K in 9 ps and then to 100 K, and relaxed it. r²SCAN in our DFT code at 500 eV (PAW, Γ point, dipole correction) then relaxed it for up to 12 steps, towards 0.12 eV/Å. Atoms tagged 0 stayed where the potentials put them, and those tagged 2 moved as one body. The undoped stacks' and crystalline oxides' values were calculated beforehand in our DFT code, with the same PAW files. A threshold shift is the vacuum step of a blank, which is the same stack with a layer of HfO₂, less this stack's. The learned potential is poor for open 4f shells, so it melted Y in place of Tb, and only the DFT relaxation tells the two apart. There Tb is trivalent, with its 4f electrons held in the core, so their levels are left out of the gap.", "check_against_measurements": "This method missed its check: for six elements, differences between mean shifts were 0.32 V off, where 0.25 was allowed and predicting no change gives 0.44. That supports a large change's direction, and not its size. The other quantities are unchecked. No measured shift was compared for Ca. No measured shift was compared for Tb.", "limits": "There is no silicon channel, gate metal or fixed charge, and the layer was put at the interface by hand. The potentials have no explicit long-range electrostatics. PET-MAD's energies favour large dipoles more than r²SCAN's do, so it probably exaggerates differences between layers. The slab's free faces can set its gap. The melt's height is fixed by an assumed volume for each oxide, which the added thickness mostly repeats.", "note": "This is one small glass. Its step scatters from glass to glass by 0.6 to 1.2 V, depending on the layer, so only the mean of many is a prediction. A state's shares are as our DFT code divides it among the atoms, and another division would give other shares.", "caution": "Some of these results are doubtful; see the notes after them.", "zero_of_the_shifts": "The blank only adds HfO₂ to HfO₂, which should shift nothing, yet its vacuum step lies 0.26 ± 0.05 V from that of the stack with no layer, for an unknown cause. So the zero of these shifts is unsure by about that much, and those from the blank were mostly more negative than the measured ones.", "threshold_shift_of_all_cells_V": {"mean": -0.544, "standard_error": 0.074, "cells": 127, "mean_from_the_stack_with_no_layer": -0.282}, "r2SCAN": {"vacuum_step_hafnia_less_silica_eV": -0.095, "slab_gap_eV": 3.902, "highest_filled_state_shares": {"O": 0.96, "Si": 0.0, "Hf": 0.04, "Tb": 0.0, "Ca": 0.0}, "lowest_empty_state_shares": {"O": 0.41, "Si": 0.0, "Hf": 0.59, "Tb": 0.0, "Ca": 0.0}, "threshold_shift_V": -1.601, "largest_force_left_eV_per_angstrom": 0.051, "dopants": {"Ca": {"effective_coordination_number": 5.15, "oxygen_bond_angstrom": 2.385, "share_of_its_oxygens_on_Si": 0.73, "share_of_its_oxygens_on_Hf": 0.45}, "Tb": {"effective_coordination_number": 5.06, "oxygen_bond_angstrom": 2.254, "share_of_its_oxygens_on_Si": 0.62, "share_of_its_oxygens_on_Hf": 0.38}}, "Si_O_Si_bridges": 39, "oxygens_on_one_Si": 18, "O_O_bonds": 0}, "structure_from_the_learned_potentials": {"cell_angstrom": [10.5, 10.5, 29.0], "elements": "O O O O O Si Si O O O O O O O Si O O Si O O O Si Si Si Si O O Si O O O Si O Si O O O O O O O Si O O O Si O Si O O Si Si O O Si O Si O O Si Si O O O Si O Si O O Si O Si O O O O Hf Hf O Hf Hf O O O O O O O O Hf O O Hf Hf O Hf O Hf Hf O O O Hf O Hf Hf O Hf O Hf O O O O Hf O Hf Hf O Hf O Hf O Hf O O O O O O O O O O O O O O O Hf Hf Hf O O Tb Tb O Ca Tb O O O Tb O O O O Ca O Tb O Tb O", "tags": "0001000011000001111000010111010011111001001001101011111011010011100111102112122122111112222121222111112112221121221212221112111222121122212121121111111111111111111", "positions_angstrom": [[8.595, 2.858, 5.24], [7.49, 2.323, 7.55], [4.572, 2.184, 7.834], [2.679, 5.662, 12.84], [8.938, 7.068, 8.491], [7.246, 3.088, 6.141], [4.482, 1.883, 6.245], [7.182, 4.684, 6.423], [8.367, 2.068, 11.827], [5.006, 10.496, 9.374], [0.291, 10.341, 7.904], [3.583, 8.041, 5.788], [9.866, 8.601, 6.198], [5.073, 6.066, 6.352], [10.054, 2.414, 5.842], [8.864, 5.766, 10.528], [0.609, 4.534, 11.529], [4.832, 1.614, 9.369], [3.503, 1.919, 10.261], [5.875, 2.416, 5.561], [7.478, 7.368, 6.39], [3.532, 6.531, 6.392], [8.811, 2.454, 8.472], [5.646, 7.71, 11.003], [6.568, 6.095, 6.926], [8.388, 3.521, 9.612], [9.248, 9.446, 12.908], [2.792, 1.608, 11.706], [2.935, 6.519, 7.912], [2.996, 4.846, 10.254], [10.207, 0.818, 5.504], [3.209, 9.513, 6.376], [2.584, 3.129, 12.35], [6.323, 5.328, 12.715], [4.638, 9.805, 14.744], [1.242, 1.114, 11.761], [8.966, 1.135, 9.357], [2.65, 5.409, 5.578], [6.499, 6.269, 8.548], [6.187, 2.128, 10.172], [4.184, 0.282, 6.0], [2.167, 3.931, 6.119], [0.869, 5.883, 9.352], [8.343, 9.506, 8.017], [10.048, 2.59, 7.452], [7.844, 6.582, 9.532], [3.79, 0.797, 12.674], [9.527, 10.202, 8.914], [6.826, 4.227, 11.651], [0.786, 3.398, 5.416], [2.295, 4.585, 11.723], [10.156, 9.904, 14.196], [9.717, 9.477, 10.301], [5.74, 8.898, 12.088], [10.486, 5.908, 10.724], [2.064, 4.099, 7.754], [3.823, 9.342, 9.443], [2.715, 9.565, 10.544], [1.741, 9.798, 5.78], [7.433, 2.979, 10.85], [8.673, 8.107, 7.222], [3.147, 9.31, 7.978], [9.74, 8.846, 15.348], [4.623, 7.958, 9.792], [2.558, 5.876, 14.485], [3.262, 2.797, 5.714], [2.335, 5.307, 8.824], [0.261, 7.109, 11.739], [7.195, 7.731, 10.468], [4.916, 0.694, 13.863], [5.514, 4.743, 13.974], [0.245, 10.005, 6.314], [3.875, 2.868, 23.694], [0.889, 8.744, 17.414], [3.421, 7.207, 14.822], [1.433, 2.867, 23.754], [7.216, 1.081, 19.962], [2.582, 4.616, 23.328], [9.082, 8.116, 21.74], [9.457, 9.457, 17.237], [10.494, 6.366, 22.23], [9.123, 9.871, 23.69], [2.354, 1.305, 18.868], [9.966, 6.443, 20.172], [8.803, 7.797, 18.175], [1.2, 9.532, 13.851], [8.02, 0.037, 16.384], [9.122, 2.87, 23.692], [6.681, 2.868, 23.747], [2.581, 1.116, 23.327], [6.362, 1.119, 21.929], [5.711, 6.786, 20.143], [7.828, 4.618, 23.321], [9.559, 4.517, 19.308], [1.433, 9.864, 23.753], [10.496, 2.868, 22.224], [9.085, 1.124, 21.736], [10.416, 5.045, 16.172], [0.581, 1.058, 19.449], [5.127, 10.065, 20.16], [4.086, 9.798, 17.811], [10.085, 0.827, 17.762], [2.582, 8.115, 23.33], [6.298, 0.972, 18.216], [7.179, 6.587, 17.031], [5.244, 6.368, 22.22], [6.358, 4.619, 21.93], [7.829, 8.117, 23.322], [6.287, 8.135, 18.23], [4.293, 1.188, 18.885], [3.834, 1.119, 21.742], [7.895, 9.711, 19.859], [6.682, 6.369, 23.745], [3.875, 9.871, 23.699], [7.727, 7.757, 19.93], [3.833, 8.122, 21.743], [0.836, 7.566, 19.005], [7.831, 1.119, 23.319], [1.11, 1.117, 21.938], [10.497, 9.866, 22.223], [7.717, 5.348, 18.75], [6.385, 3.626, 18.313], [0.078, 2.908, 20.116], [5.244, 2.868, 22.221], [4.521, 2.87, 17.618], [0.479, 5.778, 18.026], [8.039, 2.793, 19.32], [1.108, 4.619, 21.942], [1.435, 6.366, 23.76], [3.878, 6.368, 23.696], [0.284, 9.656, 20.038], [6.683, 9.869, 23.748], [0.989, 6.164, 14.823], [2.751, 7.428, 19.165], [9.08, 4.624, 21.737], [3.831, 4.622, 21.74], [9.123, 6.367, 23.701], [5.5, 2.532, 20.04], [1.11, 8.112, 21.941], [4.508, 8.261, 19.396], [5.244, 9.869, 22.224], [4.873, 3.725, 15.69], [6.609, 7.927, 15.661], [6.36, 8.119, 21.931], [6.004, 9.856, 16.654], [5.365, 7.743, 13.985], [6.937, 3.099, 16.474], [2.514, 9.079, 15.808], [0.932, 9.249, 11.621], [9.947, 0.986, 14.44], [5.273, 6.34, 11.831], [10.014, 3.611, 14.742], [10.334, 2.542, 12.89], [9.787, 3.632, 17.481], [5.696, 5.252, 17.018], [6.421, 0.659, 13.309], [7.337, 6.445, 13.246], [9.387, 7.064, 13.81], [8.768, 6.027, 15.904], [7.59, 10.295, 11.785], [4.7, 1.912, 14.903], [8.865, 2.094, 16.198], [3.054, 4.584, 15.328]]}, "structure_after_r2SCAN": {"cell_angstrom": [10.5, 10.5, 29.0], "elements": "O O O O O Si Si O O O O O O O Si O O Si O O O Si Si Si Si O O Si O O O Si O Si O O O O O O O Si O O O Si O Si O O Si Si O O Si O Si O O Si Si O O O Si O Si O O Si O Si O O O O Hf Hf O Hf Hf O O O O O O O O Hf O O Hf Hf O Hf O Hf Hf O O O Hf O Hf Hf O Hf O Hf O O O O Hf O Hf Hf O Hf O Hf O Hf O O O O O O O O O O O O O O O Hf Hf Hf O O Tb Tb O Ca Tb O O O Tb O O O O Ca O Tb O Tb O", "tags": "0001000011000001111000010111010011111001001001101011111011010011100111102112122122111112222121222111112112221121221212221112111222121122212121121111111111111111111", "positions_angstrom": [[8.595, 2.858, 5.24], [7.49, 2.323, 7.55], [4.572, 2.184, 7.834], [2.648, 5.786, 12.807], [8.938, 7.068, 8.491], [7.246, 3.088, 6.141], [4.482, 1.883, 6.245], [7.182, 4.684, 6.423], [8.317, 2.157, 11.809], [4.991, 10.537, 9.386], [0.291, 10.341, 7.904], [3.583, 8.041, 5.788], [9.866, 8.601, 6.198], [5.073, 6.066, 6.352], [10.054, 2.414, 5.842], [8.857, 5.776, 10.522], [0.61, 4.607, 11.516], [4.805, 1.648, 9.372], [3.46, 1.988, 10.216], [5.875, 2.416, 5.561], [7.478, 7.368, 6.39], [3.532, 6.531, 6.392], [8.811, 2.454, 8.472], [5.645, 7.77, 10.947], [6.568, 6.095, 6.926], [8.377, 3.544, 9.583], [9.208, 9.571, 12.877], [2.751, 1.712, 11.668], [2.935, 6.519, 7.912], [3.005, 4.893, 10.252], [10.207, 0.818, 5.504], [3.209, 9.513, 6.376], [2.589, 3.221, 12.338], [6.262, 5.415, 12.659], [4.542, 9.916, 14.667], [1.211, 1.211, 11.705], [8.952, 1.135, 9.358], [2.65, 5.409, 5.578], [6.499, 6.269, 8.548], [6.158, 2.181, 10.158], [4.184, 0.282, 6.0], [2.167, 3.931, 6.119], [0.864, 5.899, 9.332], [8.343, 9.506, 8.017], [10.048, 2.59, 7.452], [7.839, 6.597, 9.532], [3.753, 0.889, 12.609], [9.527, 10.202, 8.914], [6.768, 4.313, 11.586], [0.786, 3.398, 5.416], [2.288, 4.674, 11.72], [10.081, 10.037, 14.19], [9.721, 9.475, 10.288], [5.706, 8.978, 12.009], [10.479, 5.962, 10.707], [2.064, 4.099, 7.754], [3.822, 9.37, 9.438], [2.73, 9.566, 10.555], [1.741, 9.798, 5.78], [7.394, 3.055, 10.821], [8.673, 8.107, 7.222], [3.147, 9.31, 7.978], [9.612, 9.013, 15.341], [4.648, 7.995, 9.714], [2.46, 6.02, 14.445], [3.262, 2.797, 5.714], [2.335, 5.307, 8.824], [0.227, 7.18, 11.702], [7.199, 7.765, 10.443], [4.849, 0.807, 13.816], [5.422, 4.85, 13.897], [0.245, 10.005, 6.314], [3.697, 3.068, 23.595], [0.761, 8.962, 17.369], [3.316, 7.348, 14.8], [1.256, 3.068, 23.656], [7.066, 1.281, 19.875], [2.405, 4.817, 23.23], [8.905, 8.317, 21.641], [9.333, 9.668, 17.232], [10.317, 6.566, 22.131], [8.946, 10.072, 23.591], [2.209, 1.524, 18.769], [9.818, 6.643, 20.08], [8.654, 7.98, 18.095], [1.127, 9.659, 13.867], [7.91, 0.214, 16.338], [8.945, 3.071, 23.594], [6.504, 3.069, 23.648], [2.404, 1.317, 23.229], [6.185, 1.319, 21.83], [5.567, 6.99, 20.041], [7.651, 4.818, 23.222], [9.412, 4.722, 19.234], [1.256, 10.065, 23.654], [10.318, 3.069, 22.125], [8.908, 1.325, 21.638], [10.326, 5.21, 16.121], [0.457, 1.272, 19.392], [4.985, 10.262, 20.059], [3.932, 9.999, 17.716], [9.949, 1.05, 17.718], [2.404, 8.316, 23.231], [6.149, 1.19, 18.123], [7.08, 6.766, 16.944], [5.067, 6.569, 22.121], [6.181, 4.819, 21.831], [7.652, 8.318, 23.223], [6.122, 8.309, 18.107], [4.145, 1.39, 18.792], [3.657, 1.319, 21.644], [7.749, 9.912, 19.705], [6.505, 6.57, 23.647], [3.698, 10.071, 23.601], [7.567, 7.957, 19.847], [3.656, 8.323, 21.644], [0.705, 7.76, 18.932], [7.654, 1.319, 23.221], [0.933, 1.318, 21.84], [10.32, 10.066, 22.124], [7.568, 5.554, 18.678], [6.237, 3.835, 18.247], [-0.074, 3.117, 20.025], [5.067, 3.069, 22.122], [4.375, 3.076, 17.535], [0.364, 5.982, 17.948], [7.884, 2.998, 19.231], [0.931, 4.82, 21.844], [1.258, 6.566, 23.662], [3.7, 6.569, 23.598], [0.123, 9.856, 19.934], [6.506, 10.07, 23.649], [0.888, 6.318, 14.737], [2.622, 7.611, 19.042], [8.902, 4.825, 21.639], [3.654, 4.823, 21.641], [8.946, 6.568, 23.602], [5.344, 2.73, 19.948], [0.933, 8.313, 21.842], [4.365, 8.458, 19.286], [5.066, 10.07, 22.125], [4.772, 3.862, 15.629], [6.559, 8.097, 15.547], [6.183, 8.32, 21.832], [5.893, 10.03, 16.574], [5.261, 7.843, 13.922], [6.802, 3.287, 16.409], [2.43, 9.229, 15.825], [0.925, 9.32, 11.642], [9.886, 1.121, 14.418], [5.23, 6.413, 11.761], [9.928, 3.766, 14.683], [10.28, 2.655, 12.866], [9.655, 3.831, 17.42], [5.582, 5.44, 16.893], [6.362, 0.751, 13.277], [7.286, 6.519, 13.181], [9.292, 7.215, 13.783], [8.684, 6.187, 15.839], [7.539, 10.396, 11.743], [4.631, 2.026, 14.85], [8.745, 2.28, 16.14], [2.944, 4.722, 15.278]]}, "notes_on_the_results": {"known_limit": "Where our DFT code holds a lanthanide's 4f shell in the core, it uses pslibrary's PAW files with an added f projector. That projector was set by agreement with VASP, so a repeat in VASP isn't wholly independent. "}, "run_times": ["melt and quench of 2 cells with the learned potential PET-MAD, 64 runs (163 atoms): 2,043 to 5,479 s each on 4 vCPUs (AMD EPYC, Intel Xeon).", "r²SCAN relaxation in our DFT code, 127 runs (163 atoms): 131 to 1,026 s each on 16 vCPUs (AMD EPYC, Intel Xeon).", "HSE06 single point in our DFT code, 4 runs (163 atoms): 568 to 912 s each on 16 vCPUs (AMD EPYC, Intel Xeon)."]}